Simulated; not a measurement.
{"formula": "Sr2ZrSnO6", "space_group": "Fm-3m", "property": "surface energy and band edges", "of": {"face": "(1 1 1)", "terminations": ["Sn, with SrO3 at 1.18 Å beneath it as cut", "SrO3, with Zr at 1.19 Å beneath it as cut"]}, "method": {"name": "r²SCAN on a slab", "program": "dft"}, "notes": ["The cut breaks 20.6 Sr–O (2.90 Å) and 10.3 Sn–O (2.04 Å) bonds per nm², for the two new faces together.", "The slab's two sides differ, so its energy and stress are their means, and any pair of numbers is in the order of the terminations.", "The slab is bare and stoichiometric. A learned potential (PET-OMat) chose its cut.", "The values leave out spin–orbit coupling.", "The remaining notes are on the crystal's structure and ground state.", "The gap in r²SCAN is typically 20 to 30% too narrow, by our tests."], "caution": "Some of these results are doubtful; see the notes after them.", "structure": {"cell": {"a": 8.204}, "sites": [["Sr", "8c", 0.25, 0.25, 0.25], ["Zr", "4a", 0, 0, 0], ["Sn", "4b", 0.5, 0.5, 0.5], ["O", "24e", 0.2518, 0, 0]], "relaxed_in": "r²SCAN", "starting_structure": "a calculated one from the Materials Project", "slab": {"atoms": 50, "thickness_A": 23.7, "surface_cell": {"a": 5.8, "b": 5.8, "gamma": 120.0}}}, "values": {"mean_surface_energy_J_per_m2": null, "ionisation_energy_eV": null, "electron_affinity_eV": null}, "ground_state": {"method": "r²SCAN", "program": "dft", "energy_above_hull_meV_per_atom": 33, "magnetic_order": "none"}, "notes_on_the_results": {"notes": ["As cut, the slab has an electric field inside, from a polar cut or from charge that passes between its sides, and it wasn't relaxed. Another termination of this face needn't have one. Such a field tilts a slab's levels, and makes its energy depend on its thickness. So its figures are unreliable, and none is given as a value.", "The remaining notes are on the crystal's structure and ground state.", "The crystal lies 33 meV per atom above another structure of this formula, one from Alexandria in space group P2_1/c."], "on_the_method": {"known_error": "None applies, since it gives no value."}}, "run_times": {"this_property": ["The learned potential PET-OMat, first guess at the structure, which DFT may not use (10 atoms): 8 s on 4 vCPUs (AMD EPYC).", "The learned potential PET-OMat, screening and relaxations of candidate slabs, 4 runs (at most 128 atoms): from 1.9 min (1 face) to 3.9 min (8 faces) on 16 vCPUs, summing to 11 min.", "r²SCAN single point, 16 runs: from 11 s (50 atoms, 16 k-points, cell with vacuum) to 12 min (80 atoms, 60 k-points, cell with vacuum) on 16 vCPUs, summing to 33 min.", "r²SCAN single point, 9 runs: from 11 s (10 atoms, 96 k-points) to 3.0 min (10 atoms, 1,620 k-points) on 4 vCPUs (Intel Xeon), summing to 7.6 min.", "r²SCAN relaxation in a fixed cell, 6 runs (cell with vacuum): from 29 s (60 atoms, 6 k-points, 9 steps) to 7.8 min (100 atoms, 4 k-points, 17 steps) on 16 vCPUs, summing to 17 min.", "r²SCAN single point with band energies, 2 runs (cell with vacuum): 1.8 min (90 atoms, 6 k-points, bands at 17 k-points) and 2.4 min (160 atoms, 4 k-points, bands at 14 k-points) on 16 vCPUs.", "r²SCAN single point with band energies (10 atoms, 4×4×4 k-mesh, bands at 1 k-point): 12 s on 4 vCPUs (Intel Xeon).", "HSE06 single point with band energies (10 atoms, 4×4×4 k-mesh, bands at 1 k-point): 7 s on 16 vCPUs (AMD EPYC).", "HSE06 single point (60 atoms, 4 k-points, cell with vacuum): 1.7 min on 16 vCPUs (Intel Xeon).", "Together these used 18 vCPU-hours.", "These runs were for 8 cuts of its faces together."]}}